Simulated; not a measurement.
{"formula": "Sr3Bi2O", "space_group": "Cmcm", "property": "band gap", "method": {"name": "HSE06, without phonons or spin–orbit coupling, but for the values that name the coupling", "program": "dft", "known_error": "In our tests HSE06 closed several narrow gaps, of up to 0.3 eV, and an optical one of 0.75 eV. A zero can also be false where the real crystal has a lower symmetry."}, "notes": ["The calculation keeps the crystal's symmetry, so it could miss a gap that needs orbitals or charges to order, or atoms to pair."], "structure": {"cell": {"a": 3.886, "b": 25.667, "c": 7.347}, "sites": [["Sr", "4c", 0, 0.2049, 0.25], ["Sr", "8f", 0, 0.4056, 0.5003], ["Bi", "4c", 0, 0.002, 0.25], ["Bi", "4c", 0, 0.8188, 0.25], ["O", "4c", 0, 0.649, 0.25]], "relaxed_in": "r²SCAN+rVV10", "starting_structure": "a calculated one from the Alexandria database"}, "values": {"band_gap_eV": 0.0, "band_gap_with_spin_orbit_eV": 0.0}, "ground_state": {"method": "r²SCAN+rVV10", "program": "dft", "energy_above_hull_meV_per_atom": 42, "band_gap_eV": 0.0, "band_gap_with_spin_orbit_eV": 0.0, "magnetic_order": "none"}, "notes_on_the_results": {"notes": ["When HSE06 is made self-consistent with spin–orbit coupling, there is still no gap.", "The remaining notes are on the crystal's structure and ground state.", "Spin–orbit coupling takes the ground state's density of states at the Fermi level from 0.15 to 0.18 per eV per atom."]}, "run_times": {"this_property": ["HSE06 single point with band energies (12 atoms, 80 k-points, bands at 7 k-points): 2.3 min on 32 vCPUs (AMD EPYC).", "r²SCAN+SOC single point with band energies (12 atoms, 80 k-points, with a search for the band edges over many further k-points): 22 s on 16 vCPUs (AMD EPYC).", "HSE06+SOC single point with band energies (12 atoms, 80 k-points, bands at 3 k-points): 3.6 h on 16 vCPUs (AMD EPYC).", "r²SCAN single point (12 atoms, 36 k-points): 10 s on 4 vCPUs (AMD EPYC).", "r²SCAN single point (12 atoms, 315 k-points): 21 s on 16 vCPUs (AMD EPYC).", "r²SCAN single point with band energies (12 atoms, 120 k-points, bands at 123 k-points): 13 s on 16 vCPUs (AMD EPYC).", "Together these used 60 vCPU-hours."]}}